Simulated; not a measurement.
{"formula": "LiScP2S6", "space_group": "P-31c", "property": "one free layer's structure and bands, and the energy to peel it off the crystal", "method": {"name": "r²SCAN+rVV10, with HSE06 for the gap that is marked so", "program": "dft", "known_error": "In our tests its exfoliation energies lay within the wide scatter of measurements for three crystals and 35% under the one measurement for a fourth, the gaps of 11 monolayers were on average a fifth narrower than tunnelling spectra give on a substrate (which itself narrows them), and the ionisation energies of three dichalcogenides were within 0.15 eV of the usual values on a substrate, so that with the narrow gaps their affinities came out 0.4 to 0.6 eV too large, while wide-gap BN's ionisation energy was 1.5 eV too small. Those tests were all without HSE06."}, "notes": ["The layer's values leave out spin–orbit coupling.", "The shortest contact between the crystal's layers is S–S.", "The layer was relaxed with about 14 Å of vacuum between its images, keeping its symmetry, and wasn't tested for distortions or unstable vibrations. Its cell is converged to about 0.3% by its stress, with any steps made between relaxations in fixed cells.", "The space group and the ground state are the bulk crystal's, as are the sizes of the errors in the later notes, though their warnings about the method hold for the layer too.", "The remaining notes are on the crystal's structure and ground state.", "The gap in r²SCAN+rVV10 is typically 20 to 30% too narrow, by our tests."], "caution": "Some of these results are doubtful; see the notes after them.", "structure": {"free_layer": {"layer_group_in_its_standard_setting": "p312", "cell": {"a": 6.107, "b": 6.107, "gamma": 120.0}, "columns": ["element", "x", "y", "height_Å"], "atoms": [["Li", 0.6667, 0.3333, 0.0], ["Sc", 0.0, 0.0, 0.0], ["P", 0.3333, 0.6667, -1.092], ["P", 0.3333, 0.6667, 1.092], ["S", 0.0187, 0.6781, -1.629], ["S", 0.3219, 0.3406, -1.629], ["S", 0.6594, 0.9813, -1.629], ["S", 0.0187, 0.3406, 1.629], ["S", 0.3219, 0.9813, 1.629], ["S", 0.6594, 0.6781, 1.629]], "relaxed_in": "r²SCAN+rVV10"}, "bulk_crystal": {"cell": {"a": 6.107, "c": 12.87}, "sites": [["Li", "2c", "1/3", "2/3", 0.25], ["Sc", "2a", 0, 0, 0.25], ["P", "4f", "1/3", "2/3", 0.6651], ["S", "12i", 0.0183, 0.3403, 0.6236]], "relaxed_in": "r²SCAN+rVV10", "starting_structure": "a guess, made by putting other elements into another crystal's structure, and relaxing or resizing it with learned potentials"}}, "values": {"exfoliation_energy_meV_per_Å2": 15.3, "exfoliation_energy_meV_per_atom": 49, "layer_band_gap_eV": 2.55, "layer_gap_is_direct": true, "layer_valence_top_at": "K", "layer_conduction_bottom_at": "K", "layer_band_gap_hse06_eV": 3.29, "layer_ionisation_energy_eV": 7.09, "layer_electron_affinity_eV": 4.55, "layer_magnetic_order": "none", "layer_thickness_between_outermost_nuclei_Å": 3.26, "layer_strain_when_freed_percent": 0.0, "layer_spacing_in_the_crystal_Å": 6.43, "shortest_contact_between_layers_Å": 3.77}, "ground_state": {"method": "r²SCAN+rVV10", "program": "dft", "energy_above_hull_meV_per_atom": 0, "magnetic_order": "none"}, "notes_on_the_results": {"notes": ["Where the edges lie is less sure than the gap, since other valleys may come close.", "In HSE06, by the DFT code, at the same positions and without spin–orbit coupling, the layer's gap is 3.29 eV, direct or nearly so. The crystal's gap in HSE06 is 3.05 eV."]}, "run_times": {"this_property": ["r²SCAN+rVV10 single point, 8 runs: from 6 s (10 atoms, 16 k-points, cell with vacuum) to 35 s (20 atoms, 48 k-points) on 4 vCPUs, summing to 2.6 min.", "r²SCAN+rVV10 single point, 2 runs (20 atoms, 48 k-points): 6 s each on 16 vCPUs (AMD EPYC).", "r²SCAN+rVV10 relaxation in a fixed cell (10 atoms, 16 k-points, cell with vacuum, 4 steps): 24 s on 4 vCPUs (Intel Xeon).", "r²SCAN+rVV10 single point with band energies, 2 runs (10 atoms, 16 k-points, cell with vacuum): 10 s (bands at 14 k-points) and 23 s (bands at 18 k-points) on 4 vCPUs.", "HSE06 single point with band energies, 2 runs (32 k-points): 24 s (10 atoms, bands at 3 k-points, cell with vacuum) and 28 s (20 atoms, bands at 2 k-points) on 16 vCPUs (AMD EPYC).", "Together these used 31 vCPU-minutes."]}}